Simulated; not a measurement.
{"formula": "Zr2CuZn2", "space_group": "C2/m", "property": "orbital make-up of the electronic states", "method": {"name": "r²SCAN, with Löwdin's projections of the states", "program": "our DFT code", "known_error": "In our tests on 61 crystals, our DFT code and VASP agreed within 0.05 eV on a centre and 1 point on a share nine times in ten, but another choice of orbitals often changes a share by 10 to 60% of itself, and typically moves a centre by 0.1 eV, or by 0.3 for an early metal's d and 0.7 for a metal's p."}, "notes": ["Our DFT code projects the states on free atoms' orbitals, made orthogonal by Löwdin's method, and our own script averages over energy, so counts and shares are approximate.", "A shell's centre is the mean energy of the middle 80% of its filled states, over all its element's atoms, and its marks are the means around their 10% and 90% points. Its count includes its share of the bonds, so a formally empty shell has one too.", "In our tests against measurement (in arXiv:1505.05245 and arXiv:2007.11150), r²SCAN put the d states of Zn and Cd 1.6 to 3.2 eV too high.", "Energies are from the Fermi level, and states are counted down to −12 eV, or −17 for Zr 4d and Zn 3d. A shell may have gaps between its marks, so its centre is a mean and needn't be a level. Weight in a distant band can pull a mark far out, and the centre too.", "Densities of states are of both spins, and are converged to about 5%, except beside narrow peaks and in dips. Those at the Fermi level are averaged over about 0.1 eV, so beside a steep edge they take in its tail.", "The rest of the states lies in shells that aren't named, such as most elements' outer s, or in no orbital, as between the atoms. Most metals' empty p shells aren't projected on, so their neighbours' counts and shares take in part of that weight."], "caution": "The crystal's structure or ground state is in some doubt; see the notes after the results.", "structure": {"cell": {"a": 9.925, "b": 4.197, "c": 9.172, "beta": 114.89}, "sites": [["Zr", "4i", 0.015, 0, 0.3311], ["Zr", "4i", 0.1798, 0, 0.0925], ["Cu", "4i", 0.2696, 0, 0.6518], ["Zn", "4i", 0.3617, 0, 0.4292], ["Zn", "4i", 0.4817, 0, 0.1254]], "relaxed_in": "r²SCAN", "starting_structure": "a calculated one from the Alexandria database"}, "values": {"filled_shells": {"Zr 4d": {"electrons_per_atom": 3.4, "centre_eV": -1.54, "lower_mark_eV": -4.9, "upper_mark_eV": -0.2}, "Cu 3d": {"electrons_per_atom": 9.7, "centre_eV": -3.23, "lower_mark_eV": -3.9, "upper_mark_eV": -2.6}, "Zn 3d": {"electrons_per_atom": 9.9, "centre_eV": -7.23, "lower_mark_eV": -7.6, "upper_mark_eV": -6.9}}, "states_at_the_fermi_level_per_eV_per_atom": 0.73, "mean_states_per_eV_per_atom_in_ranges_from_the_fermi_level": {"−1.5 to 0 eV": 0.8, "−0.3 to 0 eV": 0.93, "0 to 0.3 eV": 0.75, "0 to 1.5 eV": 0.59}, "shares_at_the_fermi_level_percent": {"Zr 4d": 68, "Cu 3d": 4, "Zn 3d": 1, "the rest": 27}, "states_at_the_fermi_level_per_eV_per_atom_of_its_element": {"Zr 4d": 1.25, "Cu 3d": 0.14, "Zn 3d": 0.021}}, "ground_state": {"method": "r²SCAN", "program": "our DFT code", "energy_above_hull_meV_per_atom": 83, "magnetic_order": "ferromagnetic", "kind_of_order_is_decided_in_this_method": false}, "notes_on_the_results": {"notes": ["Within 1.5 eV of the Fermi level the density of states, per eV and atom and averaged over about 0.1 eV, is highest (1.12) at −0.30 eV. It stays above half of that from −1.33 to +1.03 eV. Within 1.5 eV of the Fermi level it is lowest (0.39) at +1.25 eV.", "The remaining notes are on the crystal's structure and ground state.", "The magnetic order is undecided, since the lowest states are too close to rank with confidence. DFT often gives a metal weak moments that the real one lacks, so this one's may not be real."]}, "run_times": {"this_property": ["Our DFT code, r²SCAN single point with density of states (10 atoms, 10×10×10 k-mesh, 18×18×18 k-mesh for the density of states, spin-polarised): 3.8 min on 16 vCPUs (AMD EPYC)."]}}